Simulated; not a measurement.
{"material": "amorphous Fe₅₈Nb₁₆Si₁₆B₁₀", "nominal_atomic_percent": {"B": 10.0, "Fe": 58.0, "Nb": 16.0, "Si": 16.0}, "how_its_cells_were_made": "The learned potential PET-OMat-S 1.0 cooled 4 melts of about 100 atoms (starting temperature 3100 to 3300 K) at 85 to 92 K/ps, with its pressure corrected to DFT's, to 45% of their starting temperature, and then to 300 K in a few ps. VASP, in r²SCAN at one k-point, with collinear spin from a ferromagnetic start, then relaxed each glass's atoms and volume at 0 K. So fast a quench leaves more disorder than a real glass has, and the composition may really crystallise or unmix.", "cell": "Number 3 of 4. One cell's values scatter about the glass's.", "atoms_in_the_cell": {"B": 10, "Fe": 58, "Nb": 16, "Si": 16}, "structure": {"method": "A learned potential's quench, relaxed in r²SCAN by VASP.", "cubic_cell_side_angstrom": 10.707, "positions_angstrom": {"B": [[6.43, 10.56, 2.12], [0.58, 7.87, 4.81], [2.87, 6.87, 0.11], [1.89, 7.03, 3.91], [8.19, 0.07, 1.16], [9.41, 7.58, 0.95], [7.97, 0.49, 6.89], [1.13, 4.26, 2.98], [3.19, 2.34, 4.28], [0.98, 5.46, 6.55]], "Fe": [[0.51, 9.49, 6.21], [4.38, 8.57, 5.38], [2.37, 0.79, 3.25], [8.29, 0.25, 3.16], [6.25, 3.73, 5.77], [0.21, 7.72, 2.72], [6.13, 10.21, 4.11], [0.54, 3.23, 6.54], [2.44, 1.46, 0.96], [2.96, 0.59, 9.51], [1.72, 0.98, 5.59], [7.09, 1.53, 5.18], [6.34, 6.22, 3.34], [7.75, 3.95, 3.8], [4.06, 2.81, 6.06], [0.88, 10.54, 10.29], [0.79, 7.84, 0.24], [9.04, 9.38, 7.48], [4.77, 1.36, 2.85], [2.77, 8.82, 9.92], [9.21, 7.81, 4.95], [8.77, 6.2, 2.66], [8.75, 3.41, 5.93], [6.99, 8.54, 9.0], [9.28, 3.84, 0.19], [5.21, 3.85, 3.63], [4.14, 0.53, 5.23], [4.08, 5.9, 9.28], [10.0, 9.63, 1.55], [3.97, 10.2, 0.95], [1.02, 3.55, 1.09], [4.88, 7.84, 10.56], [9.87, 1.11, 6.1], [8.31, 9.95, 5.3], [2.32, 7.12, 6.04], [6.51, 9.74, 0.31], [5.37, 1.19, 10.7], [2.94, 3.34, 2.43], [0.73, 0.43, 7.94], [8.23, 1.65, 10.36], [10.63, 7.36, 6.87], [4.85, 1.37, 7.91], [5.52, 8.32, 2.3], [3.0, 8.02, 1.88], [2.17, 9.17, 4.41], [9.1, 3.48, 8.52], [7.76, 7.29, 7.13], [1.87, 6.93, 8.49], [9.78, 3.91, 2.54], [7.14, 7.03, 0.69], [1.96, 5.92, 2.11], [4.0, 6.83, 3.82], [7.15, 2.25, 7.69], [0.88, 2.57, 4.02], [9.52, 5.41, 6.84], [6.66, 7.93, 4.96], [4.85, 9.89, 9.17], [1.7, 5.28, 10.34]], "Nb": [[9.04, 9.47, 10.11], [7.3, 2.15, 2.02], [4.51, 5.7, 1.37], [3.52, 3.23, 9.96], [0.74, 2.5, 9.51], [5.1, 5.99, 6.21], [2.94, 9.86, 7.18], [2.72, 4.55, 7.61], [6.12, 9.81, 6.79], [6.67, 3.96, 10.09], [10.61, 10.33, 3.93], [2.66, 4.75, 4.65], [9.05, 6.44, 9.51], [8.04, 8.65, 2.62], [10.64, 5.55, 4.48], [10.26, 1.36, 1.45]], "Si": [[7.42, 4.84, 7.6], [7.84, 5.77, 5.2], [1.53, 9.87, 1.75], [6.96, 0.26, 8.97], [2.52, 1.93, 7.64], [4.35, 7.82, 7.97], [4.99, 3.15, 1.31], [4.02, 9.79, 3.29], [7.13, 4.76, 1.71], [0.3, 4.9, 8.49], [9.29, 2.1, 3.96], [5.2, 3.9, 7.96], [10.49, 5.75, 1.08], [0.52, 8.84, 8.65], [9.32, 1.07, 8.46], [6.32, 6.39, 9.13]]}}, "density": {"method": "The volume that VASP's r²SCAN gave after the learned potential's quench.", "known_error": "Against 31 measured amorphous metals it was 3% high on average, and its root-mean-square error in a change was 9%.", "g_per_cm3": 7.15}}